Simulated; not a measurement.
{"formula": "Na2HfSnSe4", "space_group": "P2/m", "property": "plasma frequency and Fermi velocity", "method": {"name": "r²SCAN+rVV10", "program": "The DFT code and BoltzTraP2 26.3.1", "known_error": "In our tests on 28 metals, its plasma frequencies missed the measured ones by 13% in the median and were mostly too high, most of all in the magnets Fe and FeSn, at 1.7 and 2.6 times the measured."}, "notes": ["BoltzTraP2 interpolated the bands from 793 irreducible k-points. The sums over the Fermi surface are at 300 K, without spin–orbit coupling. The plasma frequency is Drude's, unscreened. All electrons are taken to have one mean free path λ, which isn't calculated. Correlations that make electrons heavier are left out."], "caution": "Some of these results are doubtful; see the notes after them.", "structure": {"cell": {"a": 7.117, "b": 3.995, "c": 7.219, "beta": 108.12}, "sites": [["Na", "1a", 0, 0, 0], ["Na", "1f", 0, 0.5, 0.5], ["Hf", "1e", 0.5, 0.5, 0], ["Sn", "1g", 0.5, 0, 0.5], ["Se", "2m", 0.2786, 0, 0.7786], ["Se", "2n", 0.2704, 0.5, 0.229]], "relaxed_in": "r²SCAN+rVV10", "starting_structure": "a calculated one from the Alexandria database"}, "values": {"plasma_frequency_eV": 0.33, "rms_fermi_velocity_1e5_m_per_s": 1.98, "resistivity_times_mean_free_path_1e-16_ohm_m2": 977, "lowest_plasma_frequency_eV": 0.15, "highest_plasma_frequency_eV": 0.4, "resistivity_times_mean_free_path_along_best_axis_1e-16_ohm_m2": 645, "resistivity_times_mean_free_path_along_worst_axis_1e-16_ohm_m2": null}, "ground_state": {"method": "r²SCAN+rVV10", "program": "dft", "energy_above_hull_meV_per_atom": 46, "magnetic_order": "none"}, "notes_on_the_results": {"notes": ["The plasma frequency is 0.40 eV along b, 0.39 at 6° from the normal to the ab plane and 0.15 at 6° from a, with a root mean square of 0.33. On their own k-mesh, these sums have 0.027 states per eV and atom at the Fermi level.", "The resistivity times λ is 645 × 10⁻¹⁶ Ω m² along b, 818 normal to the ab plane and 3400 along a, with a harmonic mean of 977. A product of over 999 isn't given as a value, since it is only rough, and the k-mesh's noise can make it far too low.", "A plasma frequency under 0.2 eV may be mostly the k-mesh's noise.", "In this method it has few carriers, whose number rests on a slight overlap of the bands, so these figures are only rough.", "The remaining notes are on the crystal's structure and ground state.", "The ground state's bands, in r²SCAN+rVV10, touch or overlap only slightly, and that functional can close a real gap."]}, "run_times": {"this_property": ["r²SCAN+rVV10 single point with band energies, 5 runs (8 atoms, 240 k-points): from 10 s (bands at 303 k-points) to 25 s (bands at 793 k-points) on 16 vCPUs (Intel Xeon), summing to 83 s.", "BoltzTraP2, band interpolation and Boltzmann transport, 3 runs (8 atoms, 2 bands): from 2 s (113 irreducible k-points) to 4 s (793 irreducible k-points) on 4 vCPUs (Intel Xeon), summing to 8 s.", "Together these used 23 vCPU-minutes."]}}